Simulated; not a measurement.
{"formula": "AgBiSe2", "space_group": "R-3m", "property": "lattice thermal conductivity", "of": {"temperature_K": 300}, "method": {"name": "harmonic phonons by finite displacements in r²SCAN", "program": "Our DFT code for the forces and phonopy 4.13 for the interpolation, with our own scripts for the force constants and sums", "known_error": "In our tests of r²SCAN, 11 of 136 crystals with a measured structure had an imaginary mode, and in 7 crystals whose lowest mode was at 20i to 73i cm⁻¹, VASP's lay within 9 cm⁻¹ of it."}, "notes": ["Wavevectors q are in the reciprocal axes of the conventional cell.", "The vibrations are calculated without spin–orbit coupling, which can shift them with such heavy atoms.", "The remaining notes are on the crystal's structure and ground state.", "A measured crystal that otherwise matches it is reported with a distortion to a lower symmetry, which the calculated one lacks.", "r²SCAN puts Cu's and Ag's filled d levels too high, so such a compound's gap is typically 0.6 to 1.1 eV too narrow, and can close.", "With spin–orbit coupling a gap in r²SCAN is usually too narrow, so it needn't be nearer the real one than the gap without."], "caution": "Some of these results are doubtful; see the notes after them.", "values": {"conductivity_W_per_m_K": null}, "structure": {"cell": {"a": 4.171, "c": 19.801}, "sites": [["Ag", "3a", 0, 0, 0], ["Bi", "3b", 0, 0, 0.5], ["Se", "6c", 0, 0, 0.2538]], "relaxed_in": "r²SCAN", "starting_structure": "a measured one from the Crystallography Open Database"}, "ground_state": {"method": "r²SCAN", "program": "our DFT code", "energy_above_hull_meV_per_atom": 0, "magnetic_order": "none"}, "notes_on_the_results": {"notes": ["No conductivity was calculated, since the Boltzmann equation needs every phonon to be real.", "There are imaginary modes at 1 of the 8 wavevectors that were calculated. The lowest calculated mode is 29i cm⁻¹ at q = (0, 0, 3/2). It has 100% of its kinetic energy on Se, and moves the atoms mostly perpendicular to c. Se moves furthest. So the crystal would distort at 0 K, unless zero-point motion prevents it. Heat can make such a structure stable, which harmonic phonons can't show.", "The remaining notes are on the crystal's structure and ground state.", "The crystal's relaxation began in space group P-3m1 with 12 atoms in the primitive cell, and ended within 0.03 Å of the higher symmetry of space group R-3m.", "Learned potentials relaxed some other structures of this formula and put them higher, and DFT didn't calculate them, so one may still be lower."]}, "run_times": {"this_property": ["Our DFT code, r²SCAN single point (4 atoms, 864 k-points): 16 s on 4 vCPUs (AMD EPYC).", "Our DFT code, r²SCAN single point, 33 runs: from 15 s (4 atoms, 864 k-points) to 2.1 min (16 atoms, 216 k-points) on 16 vCPUs, summing to 26 min.", "Our DFT code, r²SCAN DFPT permittivity and Born charges with their ground state (4 atoms, 256 k-points, 1,372-point k-mesh for the density and further k-points of its own for the field's response): 2.6 min on 4 vCPUs (AMD EPYC).", "phonopy, phonon spectrum and thermal properties from given force constants (4 atoms): 2 s on 4 vCPUs (AMD EPYC).", "phonopy, phonon density of states from given force constants (4 atoms): 2 s on 4 vCPUs (AMD EPYC).", "Together these used 7.0 vCPU-hours."]}}